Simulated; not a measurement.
{"formula": "BaCa2CuF8", "space_group": "P-1", "property": "relaxed structure and formation energy", "method": {"name": "r²SCAN+U (U = 3 eV on Cu)", "program": "dft", "known_error": "On oxides, oxysalts and halides of mono- and divalent Cu in our tests, each left out of the fit of its elements' energies, it missed measured formation enthalpies by 0.02 eV per atom on average. Its competing phases and elements may have used any of our builds. Put on one zero, their energies agreed within 0.13 meV per atom in nine of ten, but about one magnetic run in fifty ended in another state."}, "notes": ["A learned potential took the relaxation's first steps, and DFT finished it. No distortion of lower symmetry was looked for, except any that an order of spins or orbitals brings, so the crystal may be unstable against one.", "The hull is built from a list of measured and predicted phases of these elements, in the same method. Most of those were relaxed by a learned potential and then loosely by DFT, which in a few left the potential's cell as it was.", "The energies of the metals with a U, and of O₂, F₂ and Cl₂, each have a shift that is fitted to measured formation enthalpies.", "A label such as F1 counts that element's sites, in the structure's order.", "The formation energy is relative to bcc Ba, fcc Ca, Cu's fitted energy and F₂'s fitted energy.", "Our list of phases has no other structure of this formula, so none was compared.", "Its gap is called direct or indirect in the zone of the magnetic cell, which is twice as large as the crystal's primitive cell and folds its bands.", "In our tests on five chlorides and bromides, the gap in r²SCAN with a U was up to 1.5 eV too narrow. We have tested no fluoride, whose gap may be several eV too narrow.", "r²SCAN+U can choose the wrong magnetic order, or give one to a crystal that really has none."], "caution": "Some of these results are doubtful; see the notes after them.", "values": {"formation_energy_eV_per_atom": -3.577, "energy_above_hull_meV_per_atom": 89, "band_gap_eV": 3.66, "gap_is_direct": false, "least_direct_gap_eV": 3.7, "density_g_per_cm3": 4.01, "volume_Å3_per_atom": 14.95, "magnetic_order": "antiferromagnetic", "kind_of_order_is_decided_in_this_method": false, "net_moment_μB_per_formula_unit": 0.0, "dimensions_of_bonding": 3, "is_polar": false, "nearest_neighbours_Å": {"Cu–F": 1.86, "Ca–F": 2.28, "Ba–F": 2.53}, "neighbours": {"Ba": "8 F at 2.53 to 2.70 Å", "Ca": "7 F at 2.28 to 2.45 Å", "Cu": "4 F (2 at 1.86 and 2 at 1.95 Å) [CuF₄ square]", "F1": "2 Ca at 2.28 Å (140° apart) and 1 Ba at 2.70 Å", "F2": "1 Cu at 1.86 Å, 1 Ca at 2.32 Å and 1 Ba at 2.63 Å", "F3": "1 Cu at 1.95 Å and 2 Ca at 2.32 and 2.45 Å", "F4": "2 Ca at 2.36 Å and 2 Ba at 2.53 and 2.68 Å"}, "shortest_distances_of_other_pairs_Å": {"Ca–Cu": 3.65, "Ca–Ca": 3.74, "Ba–Cu": 3.84, "Ba–Ca": 3.9}, "lowest_mixture_of_other_formulas": [{"formula": "CaF2", "space_group": "Fm-3m", "share_of_atoms": 0.375, "formation_energy_eV_per_atom": -4.259, "structure_is_from": "the Materials Project"}, {"formula": "Ba2CuF6", "space_group": "Cmce", "share_of_atoms": 0.375, "formation_energy_eV_per_atom": -3.458, "structure_is_from": "the Materials Project"}, {"formula": "CaCuF4", "space_group": "I4/mcm", "share_of_atoms": 0.25, "formation_energy_eV_per_atom": -3.088, "structure_is_from": "the Materials Project"}], "energy_above_that_mixture_meV_per_atom": 89}, "structure": {"cell": {"a": 4.297, "b": 5.472, "c": 7.67, "alpha": 89.72, "beta": 84.87, "gamma": 87.16}, "sites": [["Ba", "1a", 0, 0, 0], ["Ca", "2i", 0.4425, 0.5008, 0.2611], ["Cu", "1b", 0, 0, 0.5], ["F", "2i", 0.0629, 0.3603, 0.7601], ["F", "2i", 0.2002, 0.1313, 0.2987], ["F", "2i", 0.3233, 0.7394, 0.5095], ["F", "2i", 0.4962, 0.7299, 0.9993]], "relaxed_in": "r²SCAN+U (U = 3 eV on Cu)", "before_relaxation": {"source": "a calculated one from the Alexandria database", "space_group": "P-1", "cell": {"a": 4.315, "b": 5.62, "c": 7.818, "alpha": 88.44, "beta": 85.34, "gamma": 87.17}, "sites": [["Ba", "1a", 0, 0, 0], ["Ca", "2i", 0.4416, 0.4979, 0.259], ["Cu", "1b", 0, 0, 0.5], ["F", "2i", 0.063, 0.367, 0.7673], ["F", "2i", 0.1881, 0.1349, 0.298], ["F", "2i", 0.3241, 0.7384, 0.5024], ["F", "2i", 0.4939, 0.7291, 0.994]]}}, "notes_on_the_results": {"notes": ["The lowest orders that were compared lie within 1 meV per magnetic atom of each other, so in this method the crystal would order only below about 10 K, if at all, unless other pairs of spins couple more strongly.", "Through its 8 F, Ba shares edges with 2 Ba and 6 Ca, and corners with 2 Ca and 2 Cu. Through its 7 F, Ca shares edges with 3 Ba and 2 Ca, and corners with 1 Ba, 2 Ca and 3 Cu. Through its 4 F, Cu shares corners with 2 Ba and 6 Ca.", "The magnetic order is undecided, since the lowest states are too close to rank with confidence.", "The gap depends on the order: in r²SCAN+U and on the same k-points, another state, with a net moment of 1.0 μB per formula unit, has a gap that is 0.13 eV narrower.", "Occupations of the d shells' natural orbitals, out of 1 for each spin, with U = 3 eV on Cu: Cu, majority 1.00 × 2, 0.99 × 2, 0.98 and minority 1.00 × 2, 0.99, 0.98, 0.23.", "The electrons with a U may settle in several states, and this is the lowest that a search found in this cell."]}, "run_times": {"relaxation_and_ground_state": ["The learned potential PET-MAD, first guess at the structure, which DFT may not use (12 atoms): 13 s on 4 vCPUs (AMD EPYC).", "r²SCAN+U single point (12 atoms, 60 k-points, spin-polarised): 17 s on 4 vCPUs (AMD EPYC).", "r²SCAN+U search for the lowest filling of the orbitals, 2 runs (spin-polarised, light settings): 16 s (12 atoms, 18 k-points) and 20 s (24 atoms, 12 k-points) on 4 vCPUs (AMD EPYC).", "r²SCAN+U single point, 5 runs: from 12 s (12 atoms, 60 k-points, light settings) to 26 s (12 atoms, 60 k-points, spin-polarised) on 4 vCPUs, summing to 1.8 min.", "r²SCAN+U single point, 15 runs (spin-polarised): from 6 s (12 atoms, 72 k-points, light settings) to 35 s (24 atoms, 112 k-points) on 16 vCPUs (AMD EPYC), summing to 3.2 min.", "r²SCAN+U relaxation (12 atoms, 60 k-points, spin-polarised, 5 steps): 17 s on 16 vCPUs (AMD EPYC).", "r²SCAN+U single point with band energies, 2 runs (24 atoms, 112 k-points, spin-polarised): 34 s (bands at 30 k-points) and 63 s (bands at 108 k-points) on 16 vCPUs (AMD EPYC).", "Together these used 94 vCPU-minutes."]}}